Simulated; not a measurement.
{"material": "amorphous SiO₂/largely crystalline HfO₂ with an oxide layer of 75% Mg and 25% V", "family": "dipole layers between amorphous silica and largely crystalline hafnia", "design": {"dopant": "V", "codopant": "Mg", "share": 75}, "added_cations_1e14_per_cm2": {"Mg": 5.44, "V": 1.81}, "method": "Learned potentials made this structure. NEP89 quenched the two films, and PET-MAD relaxed them, and then, with every mass set to 25 u, melted the middle of the stack at 5000 K, held it at 3200 K for 4.5 ps, cooled it to 1400 K in 9 ps and then to 100 K, and relaxed it. r²SCAN at 500 eV (PAW, Γ point, dipole correction) then relaxed it for up to 12 steps, towards 0.12 eV/Å. Atoms tagged 0 stayed where the potentials put them, and those tagged 2 moved as one body. The undoped stacks' and crystalline oxides' values were calculated beforehand in the DFT code, with the same PAW files. A threshold shift is the vacuum step of a blank, which is the same stack with a layer of HfO₂, less this stack's.", "check_against_measurements": "This method missed its check: for six elements, differences between mean shifts were 0.32 V off, where 0.25 was allowed and predicting no change gives 0.44. That supports a large change's direction, and not its size. The other quantities are unchecked. No measured shift was compared for V.", "limits": "There is no silicon channel, gate metal or fixed charge, and the layer was put at the interface by hand. The potentials have no explicit long-range electrostatics. PET-MAD's energies favour large dipoles more than r²SCAN's do, so it probably exaggerates differences between layers. The slab's free faces can set its gap. The melt's height is fixed by an assumed volume for each oxide, which the added thickness mostly repeats.", "note": "This is one small glass. Its step scatters from glass to glass by 0.6 to 1.2 V, depending on the layer, so only the mean of many is a prediction. A state's shares are as the DFT code divides it among the atoms, and another division would give other shares.", "zero_of_the_shifts": "The blank only adds HfO₂ to HfO₂, which should shift nothing, yet its vacuum step lies 0.26 ± 0.05 V from that of the stack with no layer, for an unknown cause. So the zero of these shifts is unsure by about that much, and those from the blank were mostly more negative than the measured ones.", "threshold_shift_of_all_cells_V": {"mean": -0.298, "standard_error": 0.081, "cells": 127, "mean_from_the_stack_with_no_layer": -0.029}, "r2SCAN": {"vacuum_step_hafnia_less_silica_eV": -0.823, "slab_gap_eV": 2.725, "highest_filled_state_shares": {"O": 0.96, "Si": 0.0, "Hf": 0.04, "Mg": 0.0, "V": 0.0}, "lowest_empty_state_shares": {"O": 0.25, "Si": 0.0, "Hf": 0.02, "Mg": 0.01, "V": 0.72}, "threshold_shift_V": -0.968, "largest_force_left_eV_per_angstrom": 0.096, "dopants": {"Mg": {"effective_coordination_number": 3.9, "oxygen_bond_angstrom": 1.988, "share_of_its_oxygens_on_Si": 0.19, "share_of_its_oxygens_on_Hf": 0.5}, "V": {"effective_coordination_number": 4.07, "oxygen_bond_angstrom": 1.74, "share_of_its_oxygens_on_Si": 0.11, "share_of_its_oxygens_on_Hf": 0.33}}, "Si_O_Si_bridges": 46, "oxygens_on_one_Si": 4, "O_O_bonds": 0}, "structure_from_the_learned_potentials": {"cell_angstrom": [10.5, 10.5, 29.0], "elements": "O O Si O Si O Si O O O O Si O Si O O Si O O O O O O Si O O O O Si O O O Si Si Si O O Si O O Si O Si O O Si Si O O Si O Si Si O Si Si O O O O O O O O O O O Si O O Si Si Hf O O Hf O Hf Hf O O O O O O Hf O Hf O O O O O Hf Hf O Hf Hf O O Hf Hf O O Hf Hf Hf O O Hf O Hf O O O O O O Hf Hf O O O Hf O Hf O O O O O O O O O O O O Hf O O O Hf Hf O Mg Mg Mg O O O Mg O O Mg O Mg O O V O V O", "tags": "1110001100010010101011111100111101111010010011000101000010111001101101012222221122122222112122221221112112112121112222121212112111211111211211211111111111111111111", "positions_angstrom": [[6.494, 2.284, 10.265], [3.262, 5.941, 9.99], [0.56, 6.342, 11.108], [10.055, 2.446, 9.168], [4.059, 4.326, 6.218], [10.076, 6.903, 8.009], [3.408, 6.523, 11.517], [6.245, 10.221, 14.126], [9.13, 8.247, 6.131], [6.52, 6.773, 7.972], [8.006, 0.011, 6.063], [4.576, 9.015, 10.598], [5.602, 4.932, 6.152], [1.937, 6.441, 5.91], [1.05, 7.422, 9.973], [5.473, 0.71, 6.8], [6.298, 5.495, 12.178], [7.048, 4.171, 8.204], [7.079, 6.942, 12.309], [9.766, 10.467, 7.916], [8.775, 0.395, 10.34], [5.486, 7.88, 9.948], [3.555, 9.634, 9.516], [2.962, 0.638, 9.552], [4.733, 3.875, 9.737], [9.767, 6.967, 11.865], [3.003, 5.303, 5.372], [2.064, 6.485, 7.535], [8.794, 0.154, 11.902], [6.716, 4.516, 13.3], [2.032, 3.565, 9.538], [4.664, 5.783, 12.197], [3.913, 1.186, 6.644], [8.322, 7.658, 11.606], [6.339, 3.822, 9.671], [5.595, 10.239, 11.012], [1.881, 6.238, 12.09], [9.46, 9.825, 6.426], [6.83, 4.957, 10.705], [7.665, 1.368, 8.257], [1.809, 9.397, 6.167], [8.084, 7.862, 10.007], [6.841, 5.403, 7.149], [6.835, 9.361, 8.176], [8.35, 9.145, 12.346], [0.542, 3.378, 10.155], [6.793, 7.977, 9.031], [0.389, 10.054, 5.642], [3.007, 0.001, 5.934], [5.364, 1.384, 11.018], [3.948, 2.685, 5.925], [3.344, 4.493, 9.264], [1.074, 7.456, 8.37], [0.328, 6.162, 5.605], [9.141, 1.09, 8.932], [9.542, 6.713, 6.483], [2.037, 0.713, 13.138], [3.537, 4.511, 7.698], [3.854, 1.563, 10.522], [5.347, 1.784, 12.56], [0.067, 4.907, 10.478], [3.166, 1.264, 8.089], [1.465, 8.93, 7.73], [0.683, 2.622, 11.598], [3.701, 8.153, 11.676], [2.218, 7.992, 5.405], [10.316, 0.267, 12.382], [6.445, 1.25, 13.591], [8.254, 5.712, 6.369], [1.541, 0.568, 10.345], [6.946, 0.243, 7.306], [1.129, 1.078, 11.858], [9.847, 8.789, 23.191], [2.843, 2.292, 21.622], [8.092, 4.696, 23.618], [8.096, 0.882, 22.103], [9.841, 2.294, 21.619], [4.594, 0.882, 22.106], [4.566, 5.078, 18.406], [8.124, 1.144, 19.956], [2.844, 7.54, 21.606], [1.095, 9.934, 23.623], [8.163, 8.937, 19.736], [8.098, 9.938, 23.624], [9.845, 5.012, 21.803], [6.346, 8.791, 23.195], [6.344, 10.266, 21.814], [1.097, 6.127, 22.086], [2.879, 3.92, 17.96], [5.894, 6.572, 17.868], [4.592, 9.937, 23.628], [1.087, 1.114, 19.972], [9.85, 7.54, 21.603], [2.846, 3.545, 23.204], [6.344, 3.548, 23.199], [8.093, 2.252, 23.575], [2.881, 2.536, 19.549], [9.843, 3.546, 23.201], [9.846, 10.266, 21.807], [10.404, 9.077, 14.603], [4.352, 10.431, 18.196], [8.335, 4.646, 17.636], [4.596, 2.25, 23.579], [8.175, 3.605, 19.431], [6.436, 7.721, 19.461], [1.095, 0.881, 22.101], [9.919, 2.535, 19.558], [1.044, 8.891, 19.73], [1.095, 7.491, 23.562], [9.805, 7.677, 19.44], [1.095, 4.69, 23.619], [1.212, 5.076, 18.403], [1.173, 3.689, 19.904], [4.689, 8.868, 19.496], [6.345, 5.013, 21.798], [8.098, 7.498, 23.557], [6.34, 2.293, 21.619], [2.847, 5.01, 21.805], [2.857, 7.808, 19.455], [8.096, 6.131, 22.084], [4.626, 3.661, 19.838], [4.596, 4.694, 23.62], [8.106, 6.399, 19.801], [2.845, 8.788, 23.194], [8.521, 3.366, 16.162], [8.187, 10.331, 18.235], [1.091, 2.247, 23.576], [4.597, 6.369, 19.994], [6.375, 0.976, 18.094], [4.704, 10.428, 16.316], [6.347, 7.543, 21.605], [0.883, 0.666, 15.877], [6.231, 3.914, 17.887], [2.738, 1.18, 18.064], [6.398, 2.205, 14.853], [1.025, 6.381, 19.937], [4.599, 7.497, 23.557], [8.107, 7.95, 15.49], [6.377, 2.51, 19.473], [2.845, 10.265, 21.81], [8.274, 0.275, 16.135], [4.569, 1.169, 19.94], [4.596, 6.129, 22.084], [1.099, 10.37, 18.302], [5.407, 7.577, 15.301], [8.208, 9.584, 14.502], [9.908, 7.882, 16.206], [4.561, 9.3, 14.806], [2.565, 9.222, 14.843], [9.872, 1.134, 18.076], [9.929, 9.065, 17.787], [9.609, 1.752, 16.218], [6.85, 8.752, 17.608], [9.991, 6.371, 17.674], [6.375, 0.814, 16.133], [7.942, 1.141, 12.857], [7.073, 3.99, 15.018], [10.236, 3.788, 17.892], [2.838, 6.393, 18.03], [6.69, 7.32, 16.292], [7.334, 5.67, 16.105], [1.263, 10.165, 14.528], [2.715, 9.167, 17.907]]}, "structure_after_r2SCAN": {"cell_angstrom": [10.5, 10.5, 29.0], "elements": "O O Si O Si O Si O O O O Si O Si O O Si O O O O O O Si O O O O Si O O O Si Si Si O O Si O O Si O Si O O Si Si O O Si O Si Si O Si Si O O O O O O O O O O O Si O O Si Si Hf O O Hf O Hf Hf O O O O O O Hf O Hf O O O O O Hf Hf O Hf Hf O O Hf Hf O O Hf Hf Hf O O Hf O Hf O O O O O O Hf Hf O O O Hf O Hf O O O O O O O O O O O O Hf O O O Hf Hf O Mg Mg Mg O O O Mg O O Mg O Mg O O V O V O", "tags": "1110001100010010101011111100111101111010010011000101000010111001101101012222221122122222112122221221112112112121112222121212112111211111211211211111111111111111111", "positions_angstrom": [[6.55, 2.258, 10.355], [3.307, 5.868, 10.014], [0.594, 6.305, 11.099], [10.055, 2.446, 9.168], [4.059, 4.326, 6.218], [10.076, 6.903, 8.009], [3.443, 6.466, 11.534], [6.844, 10.278, 14.332], [9.13, 8.247, 6.131], [6.52, 6.773, 7.972], [8.006, 0.011, 6.063], [4.616, 8.983, 10.638], [5.602, 4.932, 6.152], [1.937, 6.441, 5.91], [1.086, 7.39, 9.97], [5.473, 0.71, 6.8], [6.355, 5.502, 12.252], [7.048, 4.171, 8.204], [7.09, 6.977, 12.268], [9.766, 10.467, 7.916], [8.831, 0.336, 10.307], [5.508, 7.851, 9.963], [3.677, 9.663, 9.515], [3.086, 0.666, 9.586], [4.77, 3.797, 9.693], [9.778, 6.908, 11.828], [3.003, 5.303, 5.372], [2.064, 6.485, 7.535], [8.932, 0.111, 11.868], [6.854, 4.666, 13.465], [2.073, 3.495, 9.55], [4.706, 5.746, 12.245], [3.913, 1.186, 6.644], [8.358, 7.663, 11.582], [6.372, 3.779, 9.702], [5.648, 10.164, 11.132], [1.905, 6.181, 12.093], [9.46, 9.825, 6.426], [6.835, 4.884, 10.785], [7.665, 1.368, 8.257], [1.809, 9.397, 6.167], [8.104, 7.865, 9.983], [6.841, 5.403, 7.149], [6.835, 9.361, 8.176], [8.477, 9.124, 12.336], [0.574, 3.335, 10.162], [6.793, 7.977, 9.031], [0.389, 10.054, 5.642], [3.007, 0.001, 5.934], [5.481, 1.317, 11.171], [3.948, 2.685, 5.925], [3.376, 4.436, 9.268], [1.074, 7.456, 8.37], [0.328, 6.162, 5.605], [9.141, 1.09, 8.932], [9.542, 6.713, 6.483], [2.176, 0.785, 13.138], [3.537, 4.511, 7.698], [3.985, 1.533, 10.617], [5.578, 1.649, 12.742], [0.117, 4.87, 10.463], [3.166, 1.264, 8.089], [1.465, 8.93, 7.73], [0.71, 2.58, 11.608], [3.693, 8.097, 11.647], [2.218, 7.992, 5.405], [10.465, 0.144, 12.315], [6.835, 1.276, 13.692], [8.254, 5.712, 6.369], [1.661, 0.582, 10.356], [6.946, 0.243, 7.306], [1.22, 1.051, 11.867], [10.576, 8.779, 23.455], [3.572, 2.282, 21.886], [8.821, 4.686, 23.882], [8.825, 0.872, 22.367], [10.57, 2.284, 21.884], [5.323, 0.872, 22.37], [5.278, 5.057, 18.661], [8.859, 1.146, 20.214], [3.573, 7.53, 21.87], [1.824, 9.924, 23.887], [8.889, 8.943, 19.977], [8.827, 9.928, 23.888], [10.574, 5.002, 22.067], [7.075, 8.781, 23.459], [7.073, 10.256, 22.078], [1.826, 6.117, 22.35], [3.584, 3.909, 18.233], [6.701, 6.506, 18.144], [5.321, 9.927, 23.893], [1.799, 1.118, 20.248], [10.579, 7.53, 21.867], [3.575, 3.535, 23.468], [7.074, 3.538, 23.463], [8.822, 2.242, 23.839], [3.584, 2.533, 19.81], [10.572, 3.536, 23.466], [10.576, 10.256, 22.072], [11.04, 9.189, 14.83], [5.077, 10.437, 18.466], [8.975, 4.613, 17.796], [5.325, 2.24, 23.843], [8.876, 3.605, 19.63], [7.177, 7.703, 19.731], [1.824, 0.871, 22.366], [10.612, 2.535, 19.804], [1.771, 8.877, 20.018], [1.824, 7.481, 23.826], [10.518, 7.661, 19.704], [1.824, 4.68, 23.884], [1.898, 5.059, 18.628], [1.852, 3.687, 20.123], [5.433, 8.848, 19.733], [7.074, 5.003, 22.062], [8.827, 7.488, 23.821], [7.069, 2.283, 21.883], [3.576, 5.0, 22.07], [3.595, 7.783, 19.712], [8.825, 6.121, 22.348], [5.342, 3.659, 20.099], [5.326, 4.684, 23.884], [8.844, 6.404, 20.108], [3.574, 8.778, 23.458], [9.099, 3.361, 16.299], [8.895, 10.345, 18.476], [1.82, 2.237, 23.84], [5.318, 6.359, 20.243], [7.109, 0.994, 18.366], [5.457, 10.555, 16.596], [7.076, 7.533, 21.869], [1.546, 0.868, 15.962], [6.91, 3.86, 18.103], [3.44, 1.164, 18.341], [6.939, 2.299, 14.901], [1.74, 6.359, 20.175], [5.328, 7.487, 23.821], [8.777, 7.997, 15.7], [7.092, 2.51, 19.745], [3.574, 10.255, 22.074], [8.93, 0.359, 16.375], [5.291, 1.164, 20.195], [5.324, 6.119, 22.349], [1.817, 10.343, 18.631], [6.056, 7.658, 15.641], [8.814, 9.674, 14.767], [10.572, 7.932, 16.454], [5.231, 9.394, 15.13], [3.266, 9.463, 14.916], [10.601, 1.124, 18.324], [10.659, 9.076, 18.041], [10.319, 1.833, 16.487], [7.579, 8.729, 17.862], [10.668, 6.384, 17.91], [7.078, 1.079, 16.374], [8.18, 1.237, 12.735], [7.665, 4.089, 15.056], [10.908, 3.765, 18.065], [3.556, 6.38, 18.281], [7.387, 7.346, 16.547], [8.007, 5.682, 16.26], [1.862, 10.3, 14.68], [3.441, 9.159, 18.178]]}, "run_times": ["melt and quench of 2 cells with the learned potential PET-MAD, 64 runs (163 atoms): 3,228 to 6,364 s each on 4 vCPUs (AMD EPYC, Intel Xeon).", "r²SCAN relaxation, 128 runs (163 atoms): 107 to 753 s each on 16 vCPUs (AMD EPYC, Intel Xeon).", "HSE06 single point, 4 runs (163 atoms): 547 to 902 s each on 16 vCPUs (AMD EPYC, Intel Xeon)."]}